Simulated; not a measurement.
{"series": "CH2CHCHO*, on the clean faces of conductors", "what_changes": "the face", "about": "These values are gathered from the members' own records, and the series may have further members that aren't given here. A pair of members is compared in the methods that have both. The methods disagree on it if two put it in opposite orders, each by more than any stated margin, and it's otherwise too close to tell if one is within that margin. Signs are counted likewise. A percentage is null where the mean size is within the margin. Agreement between methods doesn't show that they're right.", "quantities": [{"quantity": "the energy of CH2CHCHO(g) → CH2CHCHO*, in eV", "methods_and_checks": ["Plane-wave PAW DFT. rev-vdW-DF2 made the structures and vibrations, from starts that learned potentials proposed, and r²SCAN+rVV10, optB88-vdW and RPBE are single points on those structures. optB88-vdW is close kin to rev-vdW-DF2, so their agreement shows little, and RPBE has no dispersion, so it binds large fragments too weakly. A star marks what is adsorbed. Each fragment is alone in its cell on a clean face, where a film that grows is crowded and rough. Energies are electronic, with no zero-point energy unless they say so. Against 9 binding energies of H, O and small molecules on Ru, Rh and Ir, derived from measurements, the mean absolute error was 0.33 eV (29% of the mean size) in rev-vdW-DF2, 0.49 (43%) in r²SCAN+rVV10, 0.33 (29%) in optB88-vdW and 0.29 (25%) in RPBE. In rev-vdW-DF2, all of them were too strong. RPBE's error is mostly that of NH₃ and two alkanes, which it binds too weakly or not at all. In rev-vdW-DF2, 7 differences between them of over 0.2 eV (0.61 on average) were 25% off, and 100% had the right sign. So rev-vdW-DF2 missed our pass mark (0.2 eV and 25%, with differences under 50% off and 85% right in sign). Trends between faces are barely tested. No measured case had a halogen, a precursor or a large ligand, or was on Mo or a compound."], "members": [{"member": "Cu(111)", "rev-vdW-DF2": -0.82, "r²SCAN+rVV10": -1.31, "optB88-vdW": -0.8, "RPBE": 0.4}, {"member": "Ni(111)", "rev-vdW-DF2": -1.84, "r²SCAN+rVV10": -2.25, "optB88-vdW": -1.78, "RPBE": -0.49}, {"member": "Rh(111)", "rev-vdW-DF2": -2.13, "r²SCAN+rVV10": -2.55, "optB88-vdW": -2.05, "RPBE": -0.77}, {"member": "Ru(0001)", "rev-vdW-DF2": -2.44, "r²SCAN+rVV10": -2.85, "optB88-vdW": -2.28, "RPBE": -1.05}], "agreement": {"margin": 0.05, "all methods but RPBE": {"on_each_member's_sign": {"agree": 4, "disagree": 0}, "on_each_pair's_order": {"agree": 6, "disagree": 0}}, "all methods": {"on_each_member's_sign": {"agree": 3, "disagree": 1}, "on_each_pair's_order": {"agree": 6, "disagree": 0}}, "r²SCAN+rVV10 against rev-vdW-DF2": {"on_each_member's_sign": {"agree": 4, "disagree": 0}, "on_each_pair's_order": {"agree": 6, "disagree": 0}, "mean_difference": -0.432, "mean_absolute_difference_as_percent_of_the_mean_size": 23.9, "mean_absolute_difference_in_changes_between_members_as_percent_of_their_mean_size": 4.9}, "optB88-vdW against rev-vdW-DF2": {"on_each_member's_sign": {"agree": 4, "disagree": 0}, "on_each_pair's_order": {"agree": 6, "disagree": 0}, "mean_difference": 0.08, "mean_absolute_difference_as_percent_of_the_mean_size": 4.4, "mean_absolute_difference_in_changes_between_members_as_percent_of_their_mean_size": 8.5}, "RPBE against rev-vdW-DF2": {"on_each_member's_sign": {"agree": 3, "disagree": 1}, "on_each_pair's_order": {"agree": 6, "disagree": 0}, "mean_difference": 1.33, "mean_absolute_difference_as_percent_of_the_mean_size": 73.6, "mean_absolute_difference_in_changes_between_members_as_percent_of_their_mean_size": 10.1}}}]}